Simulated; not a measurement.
{"formula": "HfTe5", "space_group": "Cmcm", "property": "core-level shift in X-ray photoemission", "of": {"line": "Te 3d", "reference": "NiTe₂, in space group 164"}, "method": {"name": "r²SCAN without spin–orbit coupling, with a core electron lifted to the Fermi level on one atom in a supercell of 60 atoms, and the valence electrons relaxed (ΔSCF). Our own script subtracts the reference crystal's result", "program": "VASP 6.6.1", "known_error": "In our tests on 43 lines of metals it missed the measured shifts by 0.3 eV on average, and Pd's and Pt's in intermetallics were about 0.6 too high."}, "notes": ["The sites of Te are numbered as the structure lists them, and a value without a site is the mean over its atoms.", "A positive shift is a higher binding energy than the reference's. The initial-state part is from the level's depth in the ground state, and the screening part is positive where the hole is screened less well than in the reference. Satellites, vibrations and surfaces are left out.", "The level's depth is from the crystal's own cell, and the screening part from two runs of the supercell with the same settings, with the hole and without. There the hole's atom is a species of its own, and the others may have softer PAW files.", "The reference was calculated at its measured structure."], "caution": "The crystal's structure or ground state is in some doubt; see the notes after the results.", "structure": {"cell": {"a": 3.997, "b": 14.734, "c": 13.708}, "sites": [["Hf", "4c", 0, 0.1839, 0.25], ["Te", "4c", 0, 0.8334, 0.25], ["Te", "8f", 0, 0.289, 0.0657], ["Te", "8f", 0, 0.4294, 0.6495]], "relaxed_in": "r²SCAN+rVV10", "starting_structure": "a measured one from the Crystallography Open Database"}, "values": {"binding_energy_from_the_fermi_level_eV": 572.92, "binding_energy_shift_eV": 0.3, "initial_state_part_eV": -0.01, "screening_part_eV": 0.32, "binding_energy_from_the_fermi_level_by_site_eV": {"Te1": 572.54, "Te2": 573.11, "Te3": 572.93}, "binding_energy_shift_by_site_eV": {"Te1": -0.08, "Te2": 0.49, "Te3": 0.31}, "initial_state_part_by_site_eV": {"Te1": -0.46, "Te2": 0.34, "Te3": -0.15}, "screening_part_by_site_eV": {"Te1": 0.39, "Te2": 0.14, "Te3": 0.46}, "counted_from": "the Fermi level", "reference_counted_from": "the Fermi level"}, "ground_state": {"method": "r²SCAN+rVV10", "program": "our DFT code", "energy_above_hull_meV_per_atom": 0, "magnetic_order": "none"}, "notes_on_the_results": {"notes": ["The remaining notes are on the crystal's structure and ground state.", "The ground state's bands, in r²SCAN+rVV10, touch or overlap only slightly, and that functional can close a real gap.", "Spin–orbit coupling takes the ground state's density of states at the Fermi level from 0.03 to 0.00 per eV per atom."]}, "run_times": {"this_property": ["VASP, r²SCAN ground state with its core levels, 2 runs: 87 s (3 atoms, 3,757 k-points) and 2.5 min (12 atoms, 240 k-points) on 16 vCPUs.", "VASP, r²SCAN ΔSCF core-level binding energy from a ground state and a core-hole run, 4 runs: from 10 min (54 atoms, 25 k-points) to 46 min (60 atoms, 16 k-points) on 16 vCPUs, summing to 2.1 h.", "Together these used 35 vCPU-hours.", "Its runs, timed or not, include those on its reference."]}}